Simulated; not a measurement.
{"formula": "CaPdF4", "space_group": "I4/mcm", "property": "phonon spectrum", "method": {"name": "harmonic phonons by finite displacements in r²SCAN", "program": "The DFT code for the forces and phonopy 4.13 for the interpolation, with our own scripts for the force constants and sums", "known_error": "In our tests of r²SCAN on insulators without moments, the highest optical frequency at Γ, without any longitudinal shift, was typically 1.3% from the measured one (91 crystals) and the entropy at 298 K 1.2% (62), with nine in ten within about 6 and 4%, but one soft polar mode was 30% too low."}, "notes": ["The force constants are from frozen waves at 4 distinct wavevectors, on a superlattice that is at least 11 Å across.", "The LO–TO splitting is from Born charges and ε∞ found by perturbation theory with r²SCAN.", "The optical frequencies at Γ are without the shift of the longitudinal modes.", "The sums over the modes are given whether or not the crystal survives to each temperature, and leave out anharmonicity and thermal expansion.", "An instability between the calculated wavevectors could be missed, as could a weak one to a uniform strain.", "The Debye temperature is that of a Debye spectrum with the same mean frequency, and can lie far from the usual one, which rests on the sound waves.", "The dispersion's lines are in the reciprocal axes of the conventional cell, and run from Γ up to the wave that doubles the primitive cell. A point with * is interpolated, which is least sure for the lowest branches, and can make a real mode imaginary. At ζ = 0 the longitudinal modes have their shift for that direction.", "Wavevectors q are in the reciprocal axes of the conventional cell.", "The remaining notes are on the crystal's structure and ground state.", "In our tests on compounds of Rh, Ir, Pd, Pt or Au with oxygen or a halogen, the gap in r²SCAN was typically 30 to 50% narrower than HSE06's, which may itself be too wide."], "caution": "The crystal's structure or ground state is in some doubt; see the notes after the results.", "structure": {"cell": {"a": 5.529, "c": 10.53}, "sites": [["Ca", "4a", 0, 0, 0.25], ["Pd", "4d", 0, 0.5, 0], ["F", "16l", 0.1766, 0.6766, 0.136]], "relaxed_in": "r²SCAN", "starting_structure": "a calculated one from the Materials Project"}, "values": {"has_imaginary_modes": false, "highest_frequency_cm-1": 572, "optical_frequencies_at_gamma_cm-1": [109, 129, 129, 142, 142, 150, 178, 178, 188, 220, 224, 224, 227, 227, 231, 236, 237, 240, 252, 252, 268, 281, 310, 310, 337, 446, 446, 472, 474, 475, 475, 515, 518], "highest_longitudinal_frequency_at_gamma_cm-1": 567, "frequencies_at_zone_boundary_cm-1": {"q = (1/2, 0, 1/2)": [82, 82, 94, 94, 123, 123, 146, 146, 174, 174, 190, 190, 198, 198, 222, 222, 231, 231, 247, 247, 267, 267, 270, 270, 288, 288, 330, 330, 427, 427, 473, 473, 508, 508, 535, 535], "q = (1/2, 1/2, 0)": [89, 98, 100, 101, 102, 119, 123, 131, 134, 151, 192, 194, 207, 223, 240, 241, 244, 246, 247, 252, 256, 271, 274, 289, 291, 302, 303, 310, 397, 465, 473, 474, 496, 515, 516, 533], "q = (0, 0, 1)": [89, 89, 89, 89, 123, 123, 137, 146, 154, 159, 159, 181, 183, 229, 229, 244, 252, 252, 252, 265, 265, 276, 276, 284, 286, 286, 303, 304, 400, 400, 491, 510, 512, 514, 514, 572]}, "dispersion_cm-1": {"(ζ, 0, 0)": {"ζ = 0": [0, 0, 0, 109, 129, 131, 142, 142, 150, 178, 188, 191, 220, 224, 224, 227, 231, 234, 236, 237, 240, 252, 252, 268, 281, 310, 337, 365, 446, 446, 472, 474, 475, 515, 518, 533], "ζ = 1/2*": [80, 82, 100, 111, 111, 115, 144, 147, 166, 181, 182, 193, 195, 198, 224, 228, 233, 242, 243, 244, 262, 263, 265, 275, 283, 299, 320, 343, 414, 422, 470, 499, 504, 522, 522, 527], "ζ = 1": [89, 89, 89, 89, 123, 123, 137, 146, 154, 159, 159, 181, 183, 229, 229, 244, 252, 252, 252, 265, 265, 276, 276, 284, 286, 286, 303, 304, 400, 400, 491, 510, 512, 514, 514, 572]}, "(ζ, ζ, 0)": {"ζ = 0": [0, 0, 0, 109, 129, 131, 142, 142, 150, 178, 188, 191, 220, 224, 224, 227, 231, 234, 236, 237, 240, 252, 252, 268, 281, 310, 337, 365, 446, 446, 472, 474, 475, 515, 518, 533], "ζ = 1/4*": [48, 61, 96, 109, 110, 116, 139, 145, 146, 176, 187, 202, 202, 218, 226, 230, 234, 237, 241, 247, 254, 256, 261, 263, 285, 306, 327, 351, 413, 456, 473, 474, 502, 506, 514, 535], "ζ = 1/2": [89, 98, 100, 101, 102, 119, 123, 131, 134, 151, 192, 194, 207, 223, 240, 241, 244, 246, 247, 252, 256, 271, 274, 289, 291, 302, 303, 310, 397, 465, 473, 474, 496, 515, 516, 533]}, "(0, 0, ζ)": {"ζ = 0": [0, 0, 0, 109, 129, 129, 142, 142, 150, 178, 178, 188, 220, 224, 224, 227, 227, 232, 236, 240, 252, 252, 268, 281, 296, 310, 310, 337, 446, 446, 474, 475, 475, 515, 518, 567], "ζ = 1/2*": [48, 48, 91, 122, 122, 125, 129, 129, 152, 166, 166, 185, 211, 228, 229, 229, 242, 246, 246, 246, 260, 260, 274, 278, 290, 302, 302, 328, 417, 417, 480, 500, 500, 515, 517, 569], "ζ = 1": [89, 89, 89, 89, 123, 123, 137, 146, 154, 159, 159, 181, 183, 229, 229, 244, 252, 252, 252, 265, 265, 276, 276, 284, 286, 286, 303, 304, 400, 400, 491, 510, 512, 514, 514, 572]}}, "density_of_states": {"bin_width_cm-1": 40, "percent_of_modes": [0, 3, 11, 11, 9, 14, 18, 9, 3, 0, 5, 4, 9, 5, 0]}, "mean_frequency_cm-1": 267, "mean_frequency_by_element_cm-1": {"Ca": 217, "Pd": 192, "F": 298}, "debye_temperature_of_the_mean_frequency_K": 511, "widest_gap_cm-1": 32, "branch_groups": [{"branches": 28, "range_cm-1": [0, 365], "kinetic_energy_percent": {"F": 61, "Ca": 21, "Pd": 18}}, {"branches": 8, "range_cm-1": [397, 572], "kinetic_energy_percent": {"F": 87, "Pd": 12}}], "zero_point_energy_meV_per_atom": 49.6, "vibrational_free_energy_meV_per_atom": {"50 K": 49, "100 K": 47, "200 K": 36, "298 K": 15, "600 K": -88, "1000 K": -282}, "vibrational_entropy_J_per_K_mol_atoms": {"50 K": 1.5, "100 K": 6.2, "200 K": 16.2, "298 K": 24.1, "600 K": 40.1, "1000 K": 52.5}, "isochoric_heat_capacity_J_per_K_mol_atoms": {"50 K": 3.6, "100 K": 10.4, "200 K": 18.2, "298 K": 21.3, "600 K": 23.9, "1000 K": 24.6}, "isochoric_specific_heat_at_298_K_J_per_g_K": 0.575, "mean_on_site_force_constant_N_per_m": {"Ca": 124, "Pd": 367, "F": 119}, "rms_displacement_along_one_axis_at_298_K_Å": {"Ca": 0.086, "Pd": 0.078, "F": 0.103}, "rms_displacement_along_one_axis_at_0_K_Å": {"Ca": 0.048, "Pd": 0.035, "F": 0.062}, "rms_displacement_by_axis_at_298_K_Å": {"Ca": {"c": 0.089, "perpendicular to c": 0.085}, "Pd": {"c": 0.072, "perpendicular to c": 0.081}, "F": {"c": 0.101, "perpendicular to c": 0.104}}}, "ground_state": {"method": "r²SCAN", "program": "dft", "energy_above_hull_meV_per_atom": 8, "magnetic_order": "none"}, "notes_on_the_results": {"notes": ["The zone's boundary is listed only where a wave doubles the cell. The softest mode there has 53% of its kinetic energy on Pd, 33% on F and 15% on Ca.", "The remaining notes are on the crystal's structure and ground state.", "Learned potentials relaxed some other structures of this formula and put them higher, and DFT didn't calculate them, so one may still be lower."]}, "run_times": {"this_property": ["r²SCAN single point, 9 runs (12 atoms, 128 k-points): 11 to 24 s each on 4 vCPUs (AMD EPYC), summing to 3.1 min.", "r²SCAN single point, 19 runs (24 atoms, 64 k-points): 14 to 43 s each on 16 vCPUs, summing to 5.7 min.", "r²SCAN DFPT permittivity and Born charges with their ground state (12 atoms, 147 k-points, further k-points of its own for the field's response): 15 s on 16 vCPUs (AMD EPYC).", "phonopy, phonon spectrum and thermal properties from given force constants (12 atoms): 3 s on 4 vCPUs (AMD EPYC).", "phonopy, phonon density of states from given force constants (12 atoms): 2 s on 4 vCPUs (AMD EPYC).", "phonopy, phonon dispersion from given force constants (12 atoms): 2 s on 4 vCPUs (AMD EPYC).", "Together these used 1.8 vCPU-hours."]}}